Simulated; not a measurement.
{"formula": "LaCo3Ga2", "space_group": "P6/mmm", "property": "surface energy and work function", "of": {"face": "(1 0 -1 0)", "terminations": ["2 Co, with 2 Ga at 0.98 Å beneath it as cut", "LaCoGa2, with 2 Co at 1.40 Å beneath it as cut"]}, "method": {"name": "r²SCAN on a slab", "program": "dft", "known_error": "In our r²SCAN tests on four faces of Fe and Ni, work functions were 0.25 to 1.0 eV too low, and Fe's mean surface energy matched measurement; other magnets' are untested."}, "notes": ["The slab was started in the crystal's magnetic order, and no other was tried at the face.", "The surface stress is rough: in our test on one face of a metal, it went from 0.8 to 1.9 N/m with the mesh and the thickness.", "The moments are sizes, for each element's outermost atoms, however deep those lie. Each is within a sphere whose radius is about 0.4 of its atom's shortest bond, so a change in that bond at the face changes the value by that alone.", "The cut breaks 16.7 La–Ga (3.12 to 3.40 Å), 13.9 La–Co (2.81 to 3.28 Å), 11.1 Co–Co (2.50 to 2.81 Å), 11.1 Co–Ga (2.46 Å) and 5.6 Ga–Ga (2.76 Å) bonds per nm², for the two new faces together.", "The slab's two sides differ, so its energy and stress are their means, and any pair of numbers is in the order of the terminations.", "The slab is bare and stoichiometric. A learned potential (PET-OMat) chose its cut and starting positions, from which r²SCAN relaxed it, with its middle held. A reconstruction may have been missed, and no other thickness was tried.", "The remaining notes are on the crystal's structure and ground state.", "r²SCAN puts the magnetic metals Cr, Fe and Co too low in energy beside many of their compounds, so one that has been made can seem unstable, most of all where that element is among its competing phases.", "r²SCAN can give a metal moments that are too large, or that the real one lacks, and can choose the wrong order."], "values": {"mean_surface_energy_J_per_m2": 1.47, "work_function_eV": [4.12, 3.49], "mean_tensile_surface_stress_averaged_over_directions_N_per_m": 0.6, "outer_atoms_move_out_from_slab_middle_A": [{"Co": -0.18}, {"Co": -0.29, "Ga": 0.04, "La": 0.12}], "moment_within_spheres_of_topmost_atoms_μB": [{"Co": 1.83}, {"Co": 1.73}], "their_moment_within_spheres_in_the_crystal_μB": [{"Co": 1.08}, {"Co": 1.81}]}, "structure": {"cell": {"a": 8.993, "c": 3.995}, "sites": [["La", "1a", 0, 0, 0], ["La", "2d", "1/3", "2/3", 0.5], ["Co", "3f", 0.5, 0, 0], ["Co", "6l", 0.1804, 0.3608, 0], ["Ga", "6k", 0.3066, 0, 0.5]], "relaxed_in": "r²SCAN", "starting_structure": "a calculated one from the Materials Project", "slab": {"atoms": 72, "thickness_A": 15.6, "surface_cell": {"a": 7.99, "b": 8.99, "gamma": 90.0}}}, "ground_state": {"method": "r²SCAN", "program": "dft", "energy_above_hull_meV_per_atom": 158, "magnetic_order": "antiferromagnetic"}, "notes_on_the_results": {"notes": ["Another cut of this face gives 1.47 J/m², as the mean of its two sides.", "Another cut of this face gives 1.5 J/m².", "The remaining notes are on the crystal's structure and ground state.", "Another structure of this formula, one built by analogy with a form of CeCo₃Ga₂, in space group P-62m, lies 12 meV per atom below the crystal."]}, "run_times": {"this_property": ["The learned potential PET-OMat, first guess at the structure, which DFT may not use (36 atoms): 12 s on 4 vCPUs (AMD EPYC).", "The learned potential PET-OMat, screening and relaxations of candidate slabs, 3 runs (at most 96 atoms): from 92 s (3 faces) to 1.9 min (1 face) on 16 vCPUs (AMD EPYC), summing to 5.0 min.", "r²SCAN relaxation in a fixed cell, 2 runs (72 atoms, spin-polarised, cell with vacuum): 6.8 min (25 k-points, 6 steps) and 17 min (15 k-points, 8 steps) on 16 vCPUs (AMD EPYC).", "r²SCAN single point, 3 runs (spin-polarised): from 3.4 min (36 atoms, 588 k-points) to 9.3 min (72 atoms, 49 k-points, cell with vacuum) on 16 vCPUs (AMD EPYC), summing to 19 min.", "r²SCAN relaxation in a fixed cell, 2 runs (72 atoms, spin-polarised, cell with vacuum): 28 s (25 k-points, 9 steps) and 36 s (15 k-points, 10 steps) on one H100 GPU.", "r²SCAN relaxation in a fixed cell, 2 runs (72 atoms, 25 k-points, spin-polarised, cell with vacuum): 4.4 min (7 steps) and 5.4 min (8 steps) on 16 vCPUs (AMD EPYC).", "r²SCAN single point, 2 runs (72 atoms, spin-polarised, cell with vacuum): 6.5 min (49 k-points) and 8.3 min (35 k-points) on 32 vCPUs (AMD EPYC).", "r²SCAN single point, 3 runs (spin-polarised): from 4 s (36 atoms, 441 k-points) to 11 s (36 atoms, 420 k-points) on one H100 GPU, summing to 23 s.", "r²SCAN single point, 2 runs (spin-polarised): 3.1 min (36 atoms, 441 k-points) and 6.2 min (72 atoms, 49 k-points, cell with vacuum) on 16 vCPUs.", "Together these used 26 vCPU-hours and 86 s of an H100.", "These runs were for 6 cuts of its faces together."]}}